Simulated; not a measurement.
{"formula": "VFe2Ni9", "space_group": "P4/mmm", "property": "orbital make-up of the electronic states", "method": {"name": "r²SCAN, with Löwdin's projections of the states", "program": "our DFT code", "known_error": "In our tests on 61 crystals, our DFT code and VASP agreed within 0.05 eV on a centre and 1 point on a share nine times in ten, but another choice of orbitals often changes a share by 10 to 60% of itself, and typically moves a centre by 0.1 eV, or by 0.3 for an early metal's d and 0.7 for a metal's p."}, "notes": ["Our DFT code projects the states on free atoms' orbitals, made orthogonal by Löwdin's method, and our own script averages over energy, so counts and shares are approximate.", "A shell's centre is the mean energy of the middle 80% of its filled states, over all its element's atoms, and its marks are the means around their 10% and 90% points. Its count includes its share of the bonds, so a formally empty shell has one too.", "Energies are from the Fermi level, and states are counted down to −12 eV, or −17 for V 3d. A shell may have gaps between its marks, so its centre is a mean and needn't be a level. Weight in a distant band can pull a mark far out, and the centre too.", "Densities of states are of both spins, and are converged to about 5%, except beside narrow peaks and in dips. Those at the Fermi level are averaged over about 0.1 eV, so beside a steep edge they take in its tail.", "The rest of the states lies in shells that aren't named, such as most elements' outer s, or in no orbital, as between the atoms. Most metals' empty p shells aren't projected on, so their neighbours' counts and shares take in part of that weight.", "The remaining notes are on the crystal's structure and ground state.", "r²SCAN puts the magnetic metals Cr, Fe and Co too low in energy beside many of their compounds, so one that has been made can seem unstable, most of all where that element is among its competing phases.", "r²SCAN can give a metal moments that are too large, or that the real one lacks, and can choose the wrong order."], "caution": "The crystal's structure or ground state is in some doubt; see the notes after the results.", "structure": {"cell": {"a": 3.514, "c": 10.557}, "sites": [["V", "1a", 0, 0, 0], ["Fe", "2g", 0, 0, 0.3351], ["Ni", "1c", 0.5, 0.5, 0], ["Ni", "2e", 0, 0.5, 0.5], ["Ni", "2h", 0.5, 0.5, 0.333], ["Ni", "4i", 0, 0.5, 0.1656]], "relaxed_in": "r²SCAN", "starting_structure": "a calculated one from the Alexandria database"}, "values": {"filled_shells": {"V 3d": {"electrons_per_atom": 4.0, "centre_eV": -2.84, "lower_mark_eV": -4.9, "upper_mark_eV": -0.7}, "Fe 3d": {"electrons_per_atom": 6.5, "centre_eV": -3.9, "lower_mark_eV": -5.6, "upper_mark_eV": -1.5}, "Ni 3d": {"electrons_per_atom": 8.8, "centre_eV": -2.45, "lower_mark_eV": -4.4, "upper_mark_eV": -1.0}}, "states_at_the_fermi_level_per_eV_per_atom": 0.51, "mean_states_per_eV_per_atom_in_ranges_from_the_fermi_level": {"−1.5 to 0 eV": 1.24, "−0.3 to 0 eV": 0.55, "0 to 0.3 eV": 0.51, "0 to 1.5 eV": 1.08}, "shares_at_the_fermi_level_percent": {"Ni 3d": 73, "V 3d": 10, "Fe 3d": 8, "the rest": 8}, "states_at_the_fermi_level_per_eV_per_atom_of_its_element": {"V 3d": 0.61, "Fe 3d": 0.26, "Ni 3d": 0.5}}, "ground_state": {"method": "r²SCAN", "program": "our DFT code", "energy_above_hull_meV_per_atom": 19, "magnetic_order": "antiferromagnetic", "kind_of_order_is_decided_in_this_method": false}, "notes_on_the_results": {"notes": ["Within 1.5 eV of the Fermi level the density of states, per eV and atom and averaged over about 0.1 eV, is highest (2.70) at the lower end of that range. Within 1.5 eV of the Fermi level it is lowest (0.47) at the upper end of that range.", "The remaining notes are on the crystal's structure and ground state.", "The magnetic order is undecided, since the lowest states are too close to rank with confidence."]}, "run_times": {"this_property": ["Our DFT code, r²SCAN single point with density of states (24 atoms, 300 k-points, 1,444-point k-mesh for the density of states, spin-polarised): 1.8 min on 16 vCPUs (AMD EPYC)."]}}